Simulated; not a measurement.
{"formula": "ZrSeS", "space_group": "P3m1", "property": "an insulator's gap by GW with its levels iterated, and r²SCAN's screening held", "method": {"name": "evGW₀, starting from the crystal as relaxed in r²SCAN+rVV10", "program": "VASP 6.6.1; our DFT code", "as_run": ["evGW₀, by VASP on top of our DFT code's G₀W₀, on the structure that r²SCAN+rVV10 relaxed in our DFT code, without spin–orbit coupling or phonons. The levels in G are iterated, while the orbitals and the screening stay r²SCAN's."], "by_quantity": ["band gap, least direct gap: evGW₀"], "in_general": "The quasiparticle levels are put back into the Green's function until they reproduce themselves, while the orbitals and the screening stay r²SCAN's. That suits s and p semiconductors, and fails where r²SCAN's bands are poor. Spin–orbit coupling and phonons are left out. On nine simple solids it missed measured gaps, with phonons' effect removed, by 0.1 eV on average and 0.4 at worst. Our DFT code calculates the first step and VASP the further cycles. Our own scripts extrapolate the first step in plane waves and k-points, add the cycles' change, and interpolate onto denser bands.", "caveats": ["Real crystals have S and Se mixed at random. This is an ordered model, with S on one side of each layer and Se on the other."]}, "notes": ["evGW₀, by VASP on top of our DFT code's G₀W₀, on the structure that r²SCAN+rVV10 relaxed in our DFT code, without spin–orbit coupling or phonons. The levels in G are iterated, while the orbitals and the screening stay r²SCAN's."], "structure": {"cell": {"a": 3.731, "c": 6.029}, "sites": [["Zr", "1a", 0, 0, 0], ["Se", "1b", "1/3", "2/3", 0.2686], ["S", "1c", "2/3", "1/3", 0.7697]], "relaxed_in": "r²SCAN+rVV10", "starting_structure": "a calculated one from the Materials Project"}, "values": {"band_gap_by_evGW₀_in_eV": 1.68, "least_direct_gap_by_evGW₀_in_eV": 2.39}, "notes_on_the_results": {"notes": ["Band gap by evGW₀: 1.68 eV, indirect, from Γ to L. The least direct gap is 2.39 eV, at Γ.", "Between the two edge states r²SCAN gives a gap of 0.93 eV, one step of GW from it gives 1.57 and evGW₀ gives 1.68.", "One step keeps only the share Z of the correction, 0.76 at the top and 0.75 at the bottom, and iterating the levels restores part of the rest.", "Convergence: the first step is our DFT code's, extrapolated in its k-mesh and basis, with a remainder that is fitted to higher cutoffs in small cells. What the cycles add to it is VASP's, on 64 k-points with the screening cut off at 100 eV. The numerical error is about ±0.09 eV, its largest part from the first step's extrapolations."], "on_the_method": {"caveats": ["The numerical error is about ±0.09 eV, its largest part from the first step's extrapolations."], "uncertainty_of_the_calculation": {"band gap": "0.09 eV"}}}, "run_times": {"this_calculation": ["Our DFT code, G₀W₀@r²SCAN quasiparticle energies with their ground state, 6 runs (3 atoms): from 6 s (9 k-points, 182 bands, 100 eV screening cutoff) to 41 s (9 k-points, 1,337 bands, 400 eV screening cutoff) on 4 vCPUs (Intel Xeon), summing to 2.2 min.", "Our DFT code, r²SCAN+rVV10 single point with band energies, 2 runs (3 atoms, 375 k-points): 5 s (bands at 48 k-points) and 8 s (bands at 5 k-points) on 4 vCPUs (Intel Xeon)."]}}